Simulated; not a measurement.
{"film": "amorphous Ga₂O₃", "gas": "H₂O", "method": "Plane-wave PAW DFT in VASP 6.6.1, at Γ, in fixed periodic cells with one neutral molecule or atom of the gas. The learned potential PET-MAD-S 1.6, with D3, proposed the sites and paths, and chose the optimiser's steps. Any structure here was then relaxed on r²SCAN+rVV10's own forces, with a cutoff of 400 eV and VASP's standard PAW datasets for most non-metals. Those settings also gave the vibrations, and leave multiple bonds such as N₂'s about 1% too long. Energies are single points at those structures, with more accurate datasets and a cutoff of 600 eV, in r²SCAN+rVV10, rev-vdW-DF2, PBE0-D3(BJ) and r²SCAN. The last lacks long-range dispersion, and any of them may prefer another site or path than the first's. Spin is assumed to be absent. Energies have no zero-point or thermal term, unless they say so.", "cells": "The film is modelled by 6 periodic cells, with no surface, which were chosen from 8 for a low energy and a wide gap. First the learned potential PET-MAD-S 1.6 quenched them from the melt at a median of about 50 K/ps, with springs to keep hot anions from pairing. r²SCAN, in an earlier build of our DFT code, then aged each by keeping whichever of over 100 local disturbances lowered it, and r²SCAN+rVV10 relaxed it to zero stress. This case tried 5 of them, with their atoms relaxed again in VASP.", "check_against_measurements": "This case has no verdict of its own. r²SCAN+rVV10's medians, with zero-point energy, were compared with measurements by marks that were set beforehand. Plain, melt-quenched amorphous SiO₂ passes, against silica glass. For He, Ne, H₂, O₂, Ar and N₂ the barriers to diffusion are off by 0.11 eV (14%) on average, and the permeabilities, at 200 to 1,000 °C, by a factor of 5. With Kr too, the permeabilities' activation energies are off by 0.16 eV (19%). Ar's barriers are too high, and O₂'s and N₂'s too low. SiO₂ of ordinary density that was built by bond switching is too open: its permeabilities are about 30 times too high, and their activation energies just miss their mark of 25%. A looser set of four barriers to diffusion, whose real films may differ from these cells, is off by 44%, and misses its mark of 35%. He's in amorphous ZrSiO₄ is within 1%, and water's is too low by under 10% in SiO₂ and by about a quarter in porous SiCOH, but H₂'s in hydrogenated carbon is six times too high. Against membranes that probably have pores or defects, with no mark, the activation energies of He and H₂ in SiC:H are six to eight times too high, and in the most methylated SiCOH, He's is about 20% too high and CO₂'s a third of the measured one. So a deposited film may pass a gas far more easily than these cells do.", "known_errors": "These are of the barrier to permeation in r²SCAN+rVV10, with percentages of the values' mean size. A case's cells scatter by 0.42 eV (37%) on average, as a standard deviation, so a median of five is itself rough. In cells of 22 films, nearly all of light elements, eight k-points or single points in a second code (our DFT code) each moved it by under 0.01 eV (under 1%) on average. Relaxing at the final settings moved it by 0.02 eV (1%), mostly through one cell that fell by a fifth. In the learned potential, eight copies of the cell with one molecule lowered it by 0.04 eV (3%) on average, and by up to 0.12 eV, in the 20 that converged. A harder search from another seed gave the same value, to 0.03 eV, in 24 of 28 cells, a lower one in two, a higher one in one, and no path in one. ", "film_alone": {"atoms_in_a_cell": {"Ga": 42, "O": 63}, "density_g_per_cm3": 5.38, "median_gap_at_Γ_eV": {"r²SCAN+rVV10": 2.44, "rev-vdW-DF2": 1.9, "PBE0-D3(BJ)": 4.38, "r²SCAN": 2.48}}, "definitions": "A cell's path is the lowest that was found on which the gas can go on without end, in any one direction, through the periodic film. A window is a narrow place between two voids, and a top is a maximum of the energy along a path. The barrier to permeation is the highest top's energy minus the free gas's, and is negative where the whole path lies below that. The barrier to diffusion is that top's energy minus the cell's lowest site's, for a gas that has come to equilibrium among the sites. The gas has to stay whole, with no new covalent bond, though it may bind to a metal's ion, and H₂O, NH₃, HF and H₂ to any cation. Nothing here includes pinholes, cracks, grain boundaries, pores wider than a cell or transport after a reaction, any of which can carry far more in a real film. The potential searched the windows, dropping any hop in which the gas reacts, and it alone shows that a path joins up. DFT converged those of its tops that could be the highest, and their rivals, and then relaxed to both sides of the highest. A ring is a loop of the film's bonds at that top. The gas is followed in straight lines from the top to the minima on both sides, and may cross the smallest ring well before or after the top, which counts only if that ring is still whole. A larger ring is also named if one was found around the gas at the top. A top's lowest vibration is taken for the one along the path, and is left out. The gas's vibrations are harmonic, with the film held. One whose force constant is negative or under 0.05 eV/Å² is listed as soft, and is raised to that wherever it's used. The film's strain energy is that of its atoms as they stand, with the gas taken away, minus the relaxed film's. Two of the film's atoms count as bonded up to 0.33 Å beyond their covalent radii's sum, but not a metal to a metal, Si or Ge, nor two cations that only share an edge. A bond is listed as broken or made only if their distance also changes by more than 0.5 Å.", "cells_with_a_value": 1, "doubts": ["Some of these results are doubtful; see the notes after them."], "median_barrier_to_permeation_eV": {"r²SCAN+rVV10": 2.11, "rev-vdW-DF2": 2.38, "PBE0-D3(BJ)": 2.23, "r²SCAN": 2.39}, "methods_with_dispersion_agree_on_that": {"on_the_sign": true, "spread_eV": 0.27, "as_a_percent_of_r²SCAN+rVV10's": 13}, "median_barrier_to_diffusion_eV": {"r²SCAN+rVV10": 2.61, "rev-vdW-DF2": 2.5, "PBE0-D3(BJ)": 2.69, "r²SCAN": 2.62}, "r²SCAN+rVV10's_medians_with_the_gas's_zero-point_energy_eV": {"permeation": 2.24, "diffusion": 2.62}, "rough_permeability": {"about": "By transition-state theory at each cell's highest top alone: (kT/h) × (q_top/q_gas) × exp(−E/kT) × L²/(3V) ÷ RT. E is the barrier to permeation with no zero-point energy, L the path's repeat and V the cell's volume. q_top is the partition function of the gas's vibrations there, less the lowest, and q_gas the free ideal gas's in a unit volume, both from the bottoms of their wells. Every method takes r²SCAN+rVV10's vibrations. For a dilute gas, the flux through a film is this times the difference in pressure, divided by the thickness. It leaves out other paths and tops, tunnelling, the film's own motion and any change in the film on heating. It's therefore uncertain by a power of ten at best, and by many where the barrier is high, the film is cold or the cells differ.", "median_log10_of_mol_per_m_s_Pa": {"25 °C": {"r²SCAN+rVV10": -53.4, "rev-vdW-DF2": -57.9, "PBE0-D3(BJ)": -55.3, "r²SCAN": -58.1}, "200 °C": {"r²SCAN+rVV10": -39.8, "rev-vdW-DF2": -42.6, "PBE0-D3(BJ)": -41.0, "r²SCAN": -42.7}, "400 °C": {"r²SCAN+rVV10": -32.9, "rev-vdW-DF2": -34.9, "PBE0-D3(BJ)": -33.8, "r²SCAN": -35.0}}, "r²SCAN+rVV10's_in_each_cell": {"25 °C": [-53.4], "200 °C": [-39.8], "400 °C": [-32.9]}}, "by_cell": {"cell 5": {"search": "The potential tried 71 windows and relaxed 22 hops among 52 sites, in 22,041 force calls. The path repeats after 10.9 Å. DFT was run at 2 of its 15 tops, and at 3 of rival paths.", "highest_top": {"energy_above_the_free_gas_eV": {"r²SCAN+rVV10": 2.11, "rev-vdW-DF2": 2.38, "PBE0-D3(BJ)": 2.23, "r²SCAN": 2.39}, "r²SCAN+rVV10": {"it_is": "a converged saddle", "zero-point_energy_above_the_free_gas's_eV": 0.13, "gas's_wavenumbers_per_cm": [470, 610, 740, 950, 1170, 1700, 2420, 3350], "gas's_bonds_Å": [0.986, 1.037], "nearest_contacts_Å": "H···O 1.37, H···O 1.65, O···Ga 1.93, H···Ga 2.15, O···O 2.28, H···Ga 2.31", "gas's_Bader_charge": 0.0, "from_its_centre_to_the_untouched_film's_nearest_atom_Å": 1.86, "film's_largest_move_Å": "O 0.62", "film's_strain_energy_eV": 2.0, "film's_bonds_changed": "none", "gas's_atoms_from_its_centre_Å": "O -0.04 -0.05 -0.04; H 0.40 0.00 0.90; H 0.24 0.84 -0.34", "film's_atoms_within_4_Å_of_that_centre": "Ga 0.66 -1.21 -1.42; O -0.54 2.23 0.06; O 1.10 0.47 1.98; O -0.92 -0.25 -2.13; Ga -1.71 1.27 -1.14; O 2.10 -1.29 -0.04; O -0.21 -2.23 1.09; Ga 1.18 2.28 1.28; Ga 1.50 -1.88 1.68; O 2.16 2.24 -0.45; Ga -1.47 -1.61 2.29; O -1.58 0.19 2.78; O -0.17 -2.91 -1.54; Ga -1.45 -3.04 -0.13; O -2.65 -1.92 0.92; O 1.88 -1.18 -2.85; Ga 0.10 0.38 3.72; O -3.47 1.37 -0.56; O 0.40 -1.62 3.45; Ga -0.84 0.70 -3.68; O -1.79 2.05 -2.86; O 0.94 1.22 -3.65; Ga -2.14 2.01 2.69"}}, "barrier_to_diffusion_eV": {"r²SCAN+rVV10": 2.61, "rev-vdW-DF2": 2.5, "PBE0-D3(BJ)": 2.69, "r²SCAN": 2.62}}}, "notes_on_the_results": {"doubts": ["The gas broke up or bonded to the film in 366 of the learned potential's 886 relaxations to a site, and in r²SCAN+rVV10's runs at 7 of 23 sites and tops. Those runs are left out. Many starts force it into tight places, so that share isn't a likelihood. Such a reaction could hold it more tightly, or carry it through in another form. A path also has to go round any hop in which it reacts, which can make the barrier far higher.", "There is no value in cells 1 and 2. r²SCAN+rVV10 was run at 1 of the proposed tops, which left no path whose highest top it had converged. The gas reacted at 1.", "There is no value in cell 3. The learned potential found no endless path on which the gas that it was shown stays whole, so DFT had none to try.", "There is no value in cell 4. r²SCAN+rVV10 was run at 4 of the proposed tops, which left no path whose highest top it had converged. The gas reacted at 4.", "A cell with no path may be one of the higher ones, which would leave the medians too low.", "In r²SCAN+rVV10 the gas reacts with the film on its way down from cell 5's highest top. That top is still counted, but the gas wouldn't stay whole on that path.", "In cell 5, r²SCAN+rVV10 confirmed no saddle at 1 of the path's tops, and slid well aside and below the proposal there, so the value may be too low.", "In cell 5, 1 of r²SCAN+rVV10's relaxations to a site didn't converge, so a lower site may have been missed."]}, "run_times": ["r²SCAN+rVV10 relaxation and vibrations of the free gas, in VASP (3 atoms): 507 s on 16 vCPUs (Intel Xeon).", "single points in r²SCAN+rVV10, then rev-vdW-DF2, then r²SCAN, then PBE0-D3(BJ), in VASP, 12 runs (3 to 108 atoms): 158 to 4,258 s each on 16 vCPUs (AMD EPYC, Intel Xeon).", "r²SCAN+rVV10 relaxation of the film alone, in VASP, 11 runs (105 atoms): 362 to 1,188 s each on 16 vCPUs (AMD EPYC, Intel Xeon).", "the search for sites and paths with the learned potential PET-MAD-S 1.6, 5 runs (108 atoms): 2,101 to 3,378 s each on 16 vCPUs (AMD EPYC).", "r²SCAN+rVV10 relaxation of the gas at a site, in VASP, 12 runs (108 atoms): 273 to 1,174 s each on 16 vCPUs (AMD EPYC, Intel Xeon).", "r²SCAN+rVV10 search for the saddle at a top, in VASP, 11 runs (108 atoms): 571 to 2,930 s each on 16 vCPUs (AMD EPYC, Intel Xeon).", "single points in r²SCAN+rVV10, in VASP, 6 runs (105 atoms): 616 to 1,125 s each on 16 vCPUs (AMD EPYC, Intel Xeon).", "r²SCAN+rVV10 vibrations of the gas in the held film, in VASP, 6 runs (108 atoms): 1,711 to 3,423 s each on 16 vCPUs (AMD EPYC, Intel Xeon).", "r²SCAN+rVV10 relaxations from both sides of the highest top, in VASP (108 atoms): 1,976 s on 16 vCPUs (AMD EPYC)."]}